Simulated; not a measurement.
{"title": "Selective deposition: binding and first reactions of Ru(tmm)(CO)₃ [tricarbonyl(trimethylenemethane)ruthenium] on aminated monoclinic HfO₂(001), with 3.8 bridging NH₂ and 3.8 bridging OH per nm²", "notation": "A star marks what is bound to the surface. ·H marks a molecule or ligand that has taken up a hydrogen. tmm is trimethylenemethane and CO is carbonyl.", "series": [{"series": "Selective deposition: Ru(tmm)(CO)₃ [tricarbonyl(trimethylenemethane)ruthenium] on each surface", "what_changes": "the surface"}, {"series": "Selective deposition: each precursor on aminated monoclinic HfO₂(001), with 3.8 bridging NH₂ and 3.8 bridging OH per nm²", "what_changes": "the precursor"}], "method": {"slab": "The slab was cut from the bulk crystal, with 4 trilayers, of which the lowest is held. NH₃ was split on it, at places that were sought with the learned potential PET-MAD and ranked in r²SCAN+rVV10. Its back has the same ending, which is held too. For this record DFT relaxed all but the 40 held atoms of the slab's 128 (Hf₃₂N₈H₂₄O₆₄), in a periodic cell of 10.18 by 10.37 Å at 90° (1.06 nm²) that is 32.5 Å high.", "dft": "Plane-wave PAW DFT, with a cutoff of 540 eV (around which the plane waves fade out), the Γ point alone, Gaussian smearing of 0.01 eV and a dipole correction. Each gas is one molecule in a box, at the same cutoff. Structures were converged on r²SCAN+rVV10's own forces, to 0.03 eV/Å unless a doubt says otherwise, by our optimiser, in which a learned potential only chooses the next point. Each energy is then a single point with a search for lower electronic states, magnetic ones included. The values in HSE06-D3(BJ), optB88-vdW, rev-vdW-DF2 and ωB97M-V are such single points on r²SCAN+rVV10's structures, and not those methods' own minima or saddles. The values on a finer k-mesh are single points on the same structures.", "search_for_poses": "Poses of the whole molecule were proposed by the learned potential PET-MAD-S 1.6.0 and another learned potential, from 240 starts and by brief heating. DFT relaxed 6 of the lowest. The bound state is the lowest that stayed whole, of those and of the reactions' own starts, and a lower one may exist.", "search_for_reactions": "The sorts of reaction were chosen by rule, from the molecule's groups and the face's sites. Each was searched with the potential PET-MAD (PET-MAD-S 1.6, learned from r²SCAN without spin), with D3(BJ) added, from many docked starts at a few sites of each kind and from the lowest poses, by climbing from half-made bonds and by driving them. A second search with a learned potential proposed further paths. DFT followed the likeliest paths of the likeliest sorts, going by their tops and by how firmly their products are held. A product is its own path's, and a lower one may lie at another site. A saddle has a negative curvature in DFT, and was followed down on both sides. No barrier was searched for between the gas, the bound state and a path's own start. A lower path, or another reaction altogether, may exist.", "warnings": "The optimiser's points go through the program's interface for dynamics, which can warn of a trajectory's energy whenever the search jumps to an unrelated structure. A real change of electronic state at a given structure shows against its single point, and is then listed as a doubt.", "states": "All of these are r²SCAN+rVV10's, unless a key names another method. An atom's number is its place in the cell, and a bonded neighbour is any atom within about 1.3 times the sum of the covalent radii, which at a saddle can be a mere contact. Energies count from the surface before the step, with any arriving gas far away. An imaginary wavenumber is from DFT's curvature along a direction that the optimiser's model gave, so its size is a lower limit. A slab's gap and edges are those of the whole thin slab at its k-points, surface states and underside included, so they aren't the material's own. Where a molecule has no bound empty level, its LUMO is a state of its box. The dipole is the whole cell's, and is positive where its positive end is on top. Lists of vibrations hold the other atoms still, and so can give a smaller imaginary one. Positions are those of the molecule and the atoms that hold it, with the vacuum along +z."}, "known_errors": ["This method's transition states missed our check against measurements: r²SCAN+rVV10 put 18 of 19, mostly of small molecules on silicon and metals, lower against the gas than experiments do, and was off by 0.38 eV on average (76% of their mean size, or 3.7 decades in a rate at 250 °C), and rev-vdW-DF2 by 0.30 eV (59%). A second check judged r²SCAN+rVV10's mean errors by pass marks that we fixed beforehand. Its measurements are mostly of small molecules, and its desorptions mostly of weakly bound ones, near 200 K. The 55 free-energy barriers to desorption from metals were 22% off, mostly too high, which passes, but is no better than guessing one value for all (rev-vdW-DF2 was 30% off, mostly too low, and misses). Without Au and Ag r²SCAN+rVV10's error is 32%, which would miss. The 31 on bare oxides and graphite were 18% off, which passes (rev-vdW-DF2 was 29% off, and misses). The 20 prefactors of desorption were 1.5 decades off, mostly too high, which only just passes, but is no better than guessing one value for all. The 16 free-energy barriers to a first reaction on metals were 26% off, mostly too low, which misses (rev-vdW-DF2 was 26% off, mostly too low, and misses). The 14 free-energy barriers to a layer's decomposition on metals were 51% off, mostly too high, which misses, and is no better than guessing one value for all (rev-vdW-DF2 was 50% off, and misses). The worst was four times too high, in a perfect layer that left its fragments no free site, and 3 more layers gave no value. The 10 chances that a precursor reacts at a collision were 4.2 decades off, too high in 8, which misses, and is no better than guessing one value for all (rev-vdW-DF2 was 4.0 decades off, too high in 8, and misses). About half of those references are our estimates from the dose that saturates a face, whereas the calculation is for its best site. The 12 chances that H₂ or CH₄ reacts at a collision with a metal were 1.6 decades off, too high in 12, which passes (rev-vdW-DF2 was 1.0 decades off, too high in 10, and passes). The 43 full layers' densities were 27% off, which misses. On metals the outcome was right for 42 of 43 molecules that react on heating, and 18 of 27 that leave whole, which misses. Another 5 of its slowest cases hadn't ended. No rate was checked for a precursor of Mo, Ru or Hf, on a native oxide, or for any precursor on a layer.", "In r²SCAN+rVV10, 39 bound states moved by 0.02 eV on average (1% of the binding), and by 0.2 eV at most. The tops of 34 fastest reactions moved by 0.11 eV (11% of the barrier): four were lower by 0.1 to 0.5 eV, and three were higher, the worst by 0.8 and 1.2 eV. Once a slower reaction's top fell by 0.5 eV, which made it the fastest. Both searches share their potentials and their rules for sites, so they can miss the same path.", "Outside the rates, energies are electronic ones, extrapolated to no smearing, with no zero-point, thermal or entropy terms and no spin–orbit coupling. They hold for this slab and coverage, and the slab's size wasn't varied for this case.", "The face is one ideal slab, without steps, defects or impurities other than any that its description names, and it carries one such molecule in each cell.", "These are calculated steps on ideal slabs, and no forecast of whether or where a film grows, even where the methods agree. A rule that we built on such steps called 22 of 50 published cases of selective deposition rightly (44%), where always saying “no selectivity” gets 25.", "The nitrided HfO₂ slab isn't in its lowest form. The values here count from the slab as it was prepared, unless they say otherwise. We didn't test whether a state has taken a lower form."], "doubts": ["Some of these results are doubtful; see the notes after them."], "binding": {"value": {"quantity": "adsorption energy, which is negative where it binds. With its sign turned it's the barrier to desorption, if none lies in the way of adsorption", "eV": {"r²SCAN+rVV10": -0.68, "HSE06-D3(BJ)": -0.74, "optB88-vdW": -0.7, "rev-vdW-DF2": -0.47, "ωB97M-V": -0.74, "r²SCAN+rVV10 on a finer k-mesh": -0.67}, "agreement": "The slab's 5 methods with dispersion agree on the sign, and span 0.27 eV, or 40% of r²SCAN+rVV10's value."}, "relaxed_poses_above_the_lowest_in_r²SCAN+rVV10_eV": "0.00 (it reacted), 0.18 (it reacted), 0.22, 0.22, 0.23, 0.24. These are the relaxations' own energies, before any search for a lower magnetic state.", "held_by": "no bond or hydrogen bond, going by distances", "shortest_distances_Å": {"its O to the face's Hf": 2.98}, "states": {"the surface alone": {"bonded_neighbours_Å": {"Hf101": "O114 1.98, O89 2.05, O95 2.06, O107 2.14, O88 2.20, N117 2.20", "Hf102": "O116 1.98, O91 2.05, O94 2.06, O106 2.14, O86 2.20, N119 2.20"}, "bader_charges_e": {"Hf101": 2.66, "Hf102": 2.66}, "gap_eV": {"r²SCAN+rVV10": 4.27, "HSE06-D3(BJ)": 5.37}, "band_edges_from_the_vacuum_eV": {"r²SCAN+rVV10": {"highest_filled": -6.02, "lowest_empty": -1.75}, "HSE06-D3(BJ)": {"highest_filled": -6.7, "lowest_empty": -1.33}}, "dipole_e_Å": -0.01}, "the free molecule": {"bonded_neighbours_Å": {"Ru129": "C142 1.91, C140 1.91, C144 1.91, C131 2.08, C130 2.24, C133 2.24, C132 2.24", "O141": "C140 1.14", "O143": "C142 1.14"}, "bader_charges_e": {"Ru129": 0.9, "O141": -1.19, "O143": -1.19}, "homo_lumo_gap_eV": {"r²SCAN+rVV10": 5.03, "HSE06-D3(BJ)": 5.85}}, "the bound molecule": {"bonded_neighbours_Å": {"Hf101": "O114 1.98, O89 2.06, O95 2.06, O107 2.15, O88 2.21, N117 2.20", "Hf102": "O116 1.98, O91 2.05, O94 2.06, O106 2.14, O86 2.20, N119 2.20", "Ru129": "C140 1.91, C142 1.91, C144 1.91, C131 2.08, C132 2.24, C133 2.24, C130 2.25", "O141": "C140 1.15", "O143": "C142 1.15"}, "bader_charges_e": {"Hf101": 2.67, "Hf102": 2.66, "Ru129": 0.91, "O141": -1.22, "O143": -1.21, "sum over the atoms from the gas": -0.02}, "gap_eV": {"r²SCAN+rVV10": 3.87, "HSE06-D3(BJ)": 5.03}, "dipole_e_Å": 0.3}}, "vibrations": {"method": "r²SCAN+rVV10, harmonic, with imaginary wavenumbers written as negative", "moving_atoms": "C7H6O3Ru", "zero_point_energy_less_the_reactants_eV": 0.01, "wavenumbers_per_cm": [3223, 3221, 3217, 3129, 3126, 3122, 2101, 2038, 2006, 1506, 1493, 1491, 1368, 1367, 1046, 1045, 989, 967, 928, 903, 896, 824, 822, 795, 763, 570, 555, 552, 486, 484, 476, 470, 469, 438, 434, 432, 391, 350, 348, 139, 118, 112, 102, 90, 88, 69, 47, 37, 32, 16, 7]}, "positions_Å": "O86 12.89 1.28 14.61; O88 7.80 1.28 14.62; O89 8.28 -1.24 14.92; O91 13.37 -1.24 14.90; O94 15.13 1.82 15.75; O95 10.05 1.82 15.74; Hf101 8.84 0.22 16.25; Hf102 13.93 0.21 16.23; O106 15.79 -0.74 16.69; O107 10.70 -0.75 16.67; O114 7.37 1.22 17.13; O116 12.47 1.21 17.12; N117 8.07 -1.36 17.58; N119 13.16 -1.37 17.55; Ru129 12.17 0.87 20.89; C130 12.06 -1.37 20.97; C131 11.97 -0.71 22.23; C132 10.77 0.04 22.44; C133 13.17 -0.07 22.67; H134 12.99 -1.87 20.70; H135 11.16 -1.78 20.52; H136 10.69 0.66 23.32; H137 9.84 -0.33 22.03; H138 13.14 0.54 23.56; H139 14.12 -0.54 22.44; C140 10.84 1.13 19.55; O141 9.97 1.24 18.81; C142 13.72 1.03 19.78; O143 14.68 1.10 19.16; C144 12.20 2.69 21.50; O145 12.21 3.77 21.87"}, "reactions": [{"sort": "loss of its CO to the gas", "equation": "Ru(tmm)(CO)₃ → Ru(tmm)(CO)₂* + CO", "reacting_bonds": {"where_the_path's_search_began": "at an O atom bonded to two Hf", "bonds_to_form": ["Ru129–O116"], "bonds_to_break": ["Ru129–C142"]}, "outcome": "One saddle was found on the path. Another proposed path has a saddle 0.24 eV lower in r²SCAN+rVV10, but was passed over, as its product was poorer or its other stages higher or not found. The product has a lower form, which a learned potential found and DFT relaxed, and the way to it wasn't calculated.", "values": [{"quantity": "barrier, from the bound molecule to the highest saddle", "eV": {"r²SCAN+rVV10": 1.66, "HSE06-D3(BJ)": 1.66, "optB88-vdW": 1.58, "rev-vdW-DF2": 1.68, "ωB97M-V": 1.5, "r²SCAN+rVV10 on a finer k-mesh": 1.66}, "agreement": "The slab's 5 methods with dispersion span 0.18 eV, or 11% of r²SCAN+rVV10's value."}, {"quantity": "energy of the highest saddle, from the reactants apart", "eV": {"r²SCAN+rVV10": 0.98, "HSE06-D3(BJ)": 0.92, "optB88-vdW": 0.89, "rev-vdW-DF2": 1.21, "ωB97M-V": 0.77, "r²SCAN+rVV10 on a finer k-mesh": 0.99}, "agreement": "The slab's 5 methods with dispersion agree on the sign, and span 0.44 eV, or 45% of r²SCAN+rVV10's value."}, {"quantity": "reaction energy with all the products on the surface, from the reactants apart", "eV": {"r²SCAN+rVV10": 0.44, "HSE06-D3(BJ)": 0.4, "optB88-vdW": 0.44, "rev-vdW-DF2": 0.75, "ωB97M-V": 0.25, "r²SCAN+rVV10 on a finer k-mesh": 0.46}, "agreement": "The slab's 5 methods with dispersion agree on the sign, and span 0.50 eV, or 114% of r²SCAN+rVV10's value."}, {"quantity": "reaction energy with the by-product in the gas, from the reactants apart", "eV": {"r²SCAN+rVV10": 0.85, "HSE06-D3(BJ)": 0.68, "optB88-vdW": 0.79, "rev-vdW-DF2": 1.04, "ωB97M-V": 0.52, "r²SCAN+rVV10 on a finer k-mesh": 0.86}, "agreement": "The slab's 5 methods with dispersion agree on the sign, and span 0.52 eV, or 61% of r²SCAN+rVV10's value."}, {"quantity": "the same, with the product in its settled form", "eV": {"r²SCAN+rVV10": 0.73, "HSE06-D3(BJ)": 0.56, "optB88-vdW": 0.68, "rev-vdW-DF2": 0.92, "ωB97M-V": 0.47, "r²SCAN+rVV10 on a finer k-mesh": 0.73}, "agreement": "The slab's 5 methods with dispersion agree on the sign, and span 0.45 eV, or 62% of r²SCAN+rVV10's value."}, {"quantity": "desorption energy of the by-product, which includes the surface's relaxation afterwards, with no barrier searched for", "eV": {"r²SCAN+rVV10": 0.41, "HSE06-D3(BJ)": 0.27, "optB88-vdW": 0.34, "rev-vdW-DF2": 0.29, "ωB97M-V": 0.27, "r²SCAN+rVV10 on a finer k-mesh": 0.39}, "agreement": "The slab's 5 methods with dispersion agree on the sign, and span 0.14 eV, or 34% of r²SCAN+rVV10's value."}], "states": [{"state": "the path's start", "is": "a minimum", "energy_eV": -0.68, "lengths_Å": {"Ru129–O116": 3.79, "Ru129–C142": 1.91}, "bonded_neighbours_Å": {"O116": "Hf102 1.98, Hf99 2.02", "Ru129": "C140 1.91, C142 1.91, C144 1.91, C131 2.08, C132 2.24, C133 2.24, C130 2.25", "C142": "O143 1.15, Ru129 1.91"}, "bader_charges_e": {"O116": -1.29, "Ru129": 0.91, "C142": 1.02, "sum over the atoms from the gas": -0.02}, "gap_eV": {"r²SCAN+rVV10": 3.84, "HSE06-D3(BJ)": 5.0}, "dipole_e_Å": 0.31}, {"state": "the saddle", "is": "a saddle", "energy_eV": 0.98, "lengths_Å": {"Ru129–O116": 3.01, "Ru129–C142": 2.89}, "angles_deg": {"C142–Ru129–O116": 64}, "imaginary_wavenumber_per_cm": 98, "bonded_neighbours_Å": {"O116": "Hf102 2.00, Hf99 2.04", "Ru129": "C140 1.87, C144 1.88, C131 2.07, C132 2.13, C133 2.28, C130 2.29", "C142": "O143 1.13"}, "bader_charges_e": {"O116": -1.29, "Ru129": 0.85, "C142": 1.13}, "gap_eV": {"r²SCAN+rVV10": 2.74, "HSE06-D3(BJ)": 3.76}, "dipole_e_Å": 0.16}, {"state": "the path's end", "is": "a minimum", "energy_eV": 0.44, "lengths_Å": {"Ru129–O116": 2.36, "Ru129–C142": 3.67}, "bonded_neighbours_Å": {"O116": "Hf102 2.07, Hf99 2.08, Ru129 2.36", "Ru129": "C140 1.87, C144 1.88, C131 2.07, C132 2.16, C130 2.26, C133 2.30, O116 2.36", "C142": "O143 1.13, Hf102 2.53"}, "bader_charges_e": {"O116": -1.3, "Ru129": 0.9, "C142": 1.14}, "gap_eV": {"r²SCAN+rVV10": 3.23, "HSE06-D3(BJ)": 4.17}, "dipole_e_Å": -0.21, "other_bonds_since_the_reactants": "Hf102–C142 formed"}, {"state": "the surface after the step", "is": "a minimum", "lengths_Å": {"Ru129–O116": 2.35}, "bonded_neighbours_Å": {"O116": "Hf102 2.05, Hf99 2.08, Ru129 2.35", "Ru129": "C140 1.87, C144 1.89, C131 2.06, C132 2.16, C130 2.25, C133 2.30, O116 2.35"}, "bader_charges_e": {"O116": -1.3, "Ru129": 0.89}, "gap_eV": {"r²SCAN+rVV10": 3.53, "HSE06-D3(BJ)": 4.43}, "band_edges_from_the_vacuum_eV": {"r²SCAN+rVV10": {"highest_filled": -5.74, "lowest_empty": -2.21}, "HSE06-D3(BJ)": {"highest_filled": -6.25, "lowest_empty": -1.82}}, "dipole_e_Å": -0.27}, {"state": "the leaving gas", "is": "a molecule of CO", "bonded_neighbours_Å": {"C142": "O143 1.13"}, "bader_charges_e": {"C142": 1.21}, "homo_lumo_gap_eV": {"r²SCAN+rVV10": 7.82, "HSE06-D3(BJ)": 9.19}}, {"state": "the settled product", "bonded_neighbours_Å": {"O116": "Hf102 2.01, Hf99 2.12, Ru129 2.30", "Ru129": "C144 1.88, C140 1.88, C131 2.08, C132 2.16, C130 2.27, C133 2.28, O116 2.30"}, "bader_charges_e": {"O116": -1.29, "Ru129": 0.9}, "gap_eV": {"r²SCAN+rVV10": 3.46, "HSE06-D3(BJ)": 4.38}, "dipole_e_Å": -0.22}], "vibrations_at_its_top": {"method": "r²SCAN+rVV10, harmonic, with imaginary wavenumbers written as negative", "moving_atoms": "C7H6O3Ru", "zero_point_energy_less_the_reactants_eV": -0.04, "wavenumbers_per_cm": [3217, 3214, 3208, 3123, 3117, 3115, 2143, 2033, 1958, 1504, 1500, 1488, 1381, 1359, 1051, 1042, 1013, 967, 956, 917, 870, 846, 808, 774, 754, 585, 554, 520, 504, 490, 474, 467, 435, 409, 338, 301, 212, 179, 133, 130, 117, 106, 91, 83, 78, 58, 53, 34, 31, 22, -106]}, "positions_Å": {"the saddle": "Hf99 1.67 2.76 15.98; Hf102 3.75 0.21 16.25; O116 2.27 1.21 17.16; Ru129 2.19 0.79 20.14; C130 1.89 -1.42 20.64; C131 2.43 -0.60 21.67; C132 1.51 0.42 22.13; C133 3.76 -0.13 21.51; H134 2.55 -2.12 20.14; H135 0.85 -1.71 20.70; H136 1.86 1.15 22.85; H137 0.46 0.17 22.19; H138 4.17 0.57 22.23; H139 4.48 -0.76 20.99; C140 0.56 1.05 19.26; O141 -0.47 1.15 18.74; C142 4.80 1.22 18.99; O143 5.61 1.75 19.58; C144 2.53 2.61 20.48; O145 2.67 3.70 20.83", "the surface after the step": "Hf99 1.66 2.77 16.00; Hf102 3.74 0.21 16.24; O116 2.24 1.20 17.23; Ru129 1.56 1.38 19.47; C130 -0.61 0.78 19.60; C131 0.27 0.19 20.56; C132 0.85 1.12 21.49; C133 1.16 -0.81 20.07; H134 -1.01 0.12 18.84; H135 -1.28 1.57 19.92; H136 1.61 0.76 22.18; H137 0.24 1.94 21.86; H138 1.88 -1.24 20.75; H139 0.80 -1.45 19.28; C140 1.10 3.19 19.57; O141 0.72 4.24 19.84; C144 3.39 1.53 19.92; O145 4.49 1.63 20.24"}}, {"sort": "addition of the face's N–H to its tmm ligand and its Ru", "equation": "N–H* + Ru(tmm)(CO)₃ → N–Ru(CO)₃(tmm·H)*", "reacting_bonds": {"where_the_path's_search_began": "at an NH₂ bonded to two Hf, with that group's own hydrogen", "bonds_to_form": ["H126–C130", "Ru129–N117"], "bonds_to_break": ["N117–H126"], "bonds_free_to_break_or_stay": ["Ru129–C130"]}, "outcome": "Two saddles were found on the path. DFT relaxed another start to a lower form of the product than the path's end, and that gives the reaction energy. No way to it was joined.", "values": [{"quantity": "barrier, from the bound molecule to the highest saddle", "eV": {"r²SCAN+rVV10": 1.59, "HSE06-D3(BJ)": 1.64, "optB88-vdW": 1.59, "rev-vdW-DF2": 1.59, "ωB97M-V": 1.82, "r²SCAN+rVV10 on a finer k-mesh": 1.59}, "agreement": "The slab's 5 methods with dispersion span 0.23 eV, or 14% of r²SCAN+rVV10's value."}, {"quantity": "energy of the highest saddle, from the reactants apart", "eV": {"r²SCAN+rVV10": 0.91, "HSE06-D3(BJ)": 0.9, "optB88-vdW": 0.89, "rev-vdW-DF2": 1.12, "ωB97M-V": 1.08, "r²SCAN+rVV10 on a finer k-mesh": 0.91}, "agreement": "The slab's 5 methods with dispersion agree on the sign, and span 0.23 eV, or 25% of r²SCAN+rVV10's value."}, {"quantity": "reaction energy with all the products on the surface, from the reactants apart", "eV": {"r²SCAN+rVV10": -0.22, "HSE06-D3(BJ)": -0.26, "optB88-vdW": -0.27, "rev-vdW-DF2": 0.0, "ωB97M-V": -0.24, "r²SCAN+rVV10 on a finer k-mesh": -0.21}, "agreement": "The slab's 5 methods with dispersion span 0.27 eV, or 123% of r²SCAN+rVV10's value."}], "states": [{"state": "saddle 2", "is": "a saddle", "energy_eV": 0.91, "lengths_Å": {"H126–C130": 1.38, "Ru129–N117": 2.2, "N117–H126": 1.34, "Ru129–C130": 3.27}, "angles_deg": {"N117–H126–C130": 170, "Ru129–C130–H126": 46, "H126–N117–Ru129": 88, "C130–Ru129–N117": 55}, "imaginary_wavenumber_per_cm": 1197, "bonded_neighbours_Å": {"N117": "H121 1.02, H126 1.34, Ru129 2.20, Hf101 2.34, Hf98 2.44", "H126": "N117 1.34, C130 1.38, Hf101 2.05", "Ru129": "C144 1.88, C142 1.90, C140 1.91, C133 2.27, C132 2.30, C131 2.37, N117 2.20", "C130": "H134 1.09, H135 1.09, H126 1.38, C131 1.45, Hf101 2.72"}, "bader_charges_e": {"N117": -1.33, "H126": 0.29, "Ru129": 1.03, "C130": -0.26, "sum over the atoms from the gas": 0.06}, "gap_eV": {"r²SCAN+rVV10": 3.14, "HSE06-D3(BJ)": 4.02}, "dipole_e_Å": 0.03, "other_bonds_since_the_reactants": "Hf101–H126 and Hf101–C130 formed"}, {"state": "the products together on the surface", "bonded_neighbours_Å": {"N117": "H121 1.02, Hf101 2.19, Hf98 2.29, Ru129 2.21", "H126": "C130 1.09", "Ru129": "C144 1.89, C140 1.90, C142 1.91, C132 2.26, C133 2.26, C131 2.29, N117 2.21", "C130": "H126 1.09, H134 1.09, H135 1.09, C131 1.50"}, "bader_charges_e": {"N117": -1.37, "H126": 0.01, "Ru129": 1.05, "C130": 0.04}, "gap_eV": {"r²SCAN+rVV10": 3.45, "HSE06-D3(BJ)": 4.47}, "dipole_e_Å": 0.28}]}, {"sort": "addition of the face's O–H to its tmm ligand and its Ru", "equation": "O–H* + Ru(tmm)(CO)₃ → O–Ru(CO)₃(tmm·H)*", "reacting_bonds": {"where_the_path's_search_began": "at an O atom bonded to two Hf, with the proton of a neighbour, an OH bonded to two Hf", "bonds_to_form": ["H109–C130", "Ru129–O115"], "bonds_to_break": ["O105–H109"], "bonds_free_to_break_or_stay": ["Ru129–C130"]}, "outcome": "Two saddles were found on the path. Another proposed path has a saddle 0.23 eV lower in r²SCAN+rVV10, but was passed over, as its product was poorer or its other stages higher or not found.", "doubts": ["Some of these results are doubtful; see the notes after them."], "values": [{"quantity": "barrier, from the bound molecule to the highest saddle", "eV": {"r²SCAN+rVV10": 2.56, "HSE06-D3(BJ)": 2.61, "optB88-vdW": 2.47, "rev-vdW-DF2": 2.53, "ωB97M-V": 2.77, "r²SCAN+rVV10 on a finer k-mesh": 2.57}, "agreement": "The slab's 5 methods with dispersion span 0.30 eV, or 12% of r²SCAN+rVV10's value."}, {"quantity": "energy of the highest saddle, from the reactants apart", "eV": {"r²SCAN+rVV10": 1.88, "HSE06-D3(BJ)": 1.87, "optB88-vdW": 1.77, "rev-vdW-DF2": 2.06, "ωB97M-V": 2.04, "r²SCAN+rVV10 on a finer k-mesh": 1.9}, "agreement": "The slab's 5 methods with dispersion agree on the sign, and span 0.29 eV, or 15% of r²SCAN+rVV10's value."}, {"quantity": "reaction energy with all the products on the surface, from the reactants apart", "eV": {"r²SCAN+rVV10": -0.63, "HSE06-D3(BJ)": -0.68, "optB88-vdW": -0.81, "rev-vdW-DF2": -0.45, "ωB97M-V": -0.61, "r²SCAN+rVV10 on a finer k-mesh": -0.63}, "agreement": "The slab's 5 methods with dispersion agree on the sign, and span 0.36 eV, or 57% of r²SCAN+rVV10's value."}], "states": [{"state": "saddle 2", "is": "a saddle", "energy_eV": 1.88, "lengths_Å": {"H109–C130": 1.42, "Ru129–O115": 2.12, "O105–H109": 1.25, "Ru129–C130": 2.52}, "angles_deg": {"O105–H109–C130": 158, "Ru129–C130–H109": 88, "C130–Ru129–O115": 89}, "imaginary_wavenumber_per_cm": 1338, "bonded_neighbours_Å": {"O105": "H109 1.25, Hf97 2.07, Hf103 2.12", "H109": "O105 1.25", "O115": "Hf104 2.01, Hf98 2.14, Ru129 2.12", "Ru129": "C140 1.85, C144 1.87, C142 2.01, C132 2.13, C130 2.52, O115 2.12", "C130": "H135 1.10, H134 1.10, C131 1.50, Ru129 2.52"}, "bader_charges_e": {"O105": -1.3, "H109": 0.46, "O115": -1.27, "Ru129": 1.11, "C130": -0.39, "sum over the atoms from the gas": 0.05}, "gap_eV": {"r²SCAN+rVV10": 2.44, "HSE06-D3(BJ)": 3.32}, "dipole_e_Å": -0.09, "other_bonds_since_the_reactants": "Ru129–C131 and Ru129–C133 parted"}, {"state": "the path's end", "is": "a minimum", "energy_eV": -0.63, "lengths_Å": {"H109–C130": 1.1, "Ru129–O115": 2.13, "O105–H109": 3.04, "Ru129–C130": 3.78}, "bonded_neighbours_Å": {"O105": "Hf97 1.95, Hf103 2.05", "H109": "C130 1.10", "O115": "Hf104 2.02, Hf98 2.05, Ru129 2.13", "Ru129": "C144 1.86, C140 1.89, C142 1.96, C132 2.21, O115 2.13, N120 2.15", "C130": "H135 1.09, H134 1.09, H109 1.10, C131 1.50"}, "bader_charges_e": {"O105": -1.32, "H109": -0.01, "O115": -1.26, "Ru129": 1.13, "C130": 0.03, "sum over the atoms from the gas": 0.46}, "gap_eV": {"r²SCAN+rVV10": 3.05, "HSE06-D3(BJ)": 3.88}, "dipole_e_Å": -0.21, "other_bonds_since_the_reactants": "N120–Ru129 formed, and Hf97–N120, Ru129–C131 and Ru129–C133 parted"}], "notes_on_the_results": {"doubts": ["Another proposed path, which might be lower, came to nothing in DFT. The path has a hump, at which no saddle was found.", "In saddle 2 the molecule comes within 3.0 Å of its periodic image, so the values are those of a crowded layer."]}}], "rates": {"about": "Rates are by transition-state theory, from each named method's energies on r²SCAN+rVV10's structures, with a value for each temperature. The spread is the range of the methods' logarithms. rev-vdW-DF2 and optB88-vdW are close kin, so their agreement shows little. Gases are ideal, with their translation, rigid rotation, symmetry number and spin. Calculated vibrations are r²SCAN+rVV10's harmonic ones, of the whole molecule and of the surface's light atoms that it engages. A small imaginary one counts as real, and any under 50 cm⁻¹ is raised to that. Estimated vibrations come from a rule of ours, which turns a gas's rigid motions into soft vibrations and is fitted to calculated ones, so their prefactors are only typical ones. On 919 calculated states, most of them outside that fit, it misses the free energy's thermal part by 12% on average (about 13-fold in a rate at 280 °C), and by far more with bulky ligands, so it's shifted to match a like calculated state where there is one. Every site is taken to cover 0.2 nm², to match the calculated one, to ignore its neighbours and to trap each molecule that strikes it while it's empty. Desorption follows from that by detailed balance. “At once” marks a constant over kT/h, about 10¹³ s⁻¹, where this theory fails and no spread is given. A reaction's rate is how fast an unreacted site is converted for good, if that were its only reaction. A product can fall back until its by-product leaves, or until a further step uses it up, which is assumed to take a second. Only the time that a site spends unreacted is counted, so a rate can exceed that step's. The rate includes the wait for a molecule, so it can't exceed the collisions, and methods that all reach that limit may still differ on the barrier. Tunnelling, other conformers and a weakly bound molecule's free gliding are left out, so the spread isn't the whole error. These are single steps on an ideal face, and not rates of growth.", "celsius": [150, 250, 350, 450], "gas_pressure_Pa": 10, "log10_collisions_with_a_site_per_second": [4.2, 4.2, 4.1, 4.1], "the_whole_molecule": {"vibrations": "calculated", "entropy_of_adsorption_J_per_mol_K_at_250_C_and_1_bar": -179, "desorption": {"log10_prefactor_per_second_at_250_C": 17.3, "arrhenius_activation_energy_eV_at_250_C": {"r²SCAN+rVV10": 0.57, "optB88-vdW": 0.59, "HSE06-D3(BJ)": 0.63, "ωB97M-V": 0.63}, "log10_rate_constant_per_second": {"r²SCAN+rVV10": [10.5, 11.8, 12.7, "at once"], "rev-vdW-DF2": ["at once", "at once", "at once", "at once"], "optB88-vdW": [10.3, 11.6, 12.5, 13.1], "HSE06-D3(BJ)": [9.8, 11.2, 12.2, 12.9], "ωB97M-V": [9.8, 11.2, 12.2, 12.8]}}, "log10_share_of_sites_taken_if_it_did_not_react": {"r²SCAN+rVV10": [-6.3, -7.6, -8.5, -9.2], "rev-vdW-DF2": [-8.7, -9.6, -10.2, -10.6], "optB88-vdW": [-6.0, -7.5, -8.4, -9.0], "HSE06-D3(BJ)": [-5.5, -7.1, -8.0, -8.7], "ωB97M-V": [-5.5, -7.0, -8.0, -8.7], "spread": [3.2, 2.6, 2.2, 1.9]}}, "reactions": [{"equation": "Ru(tmm)(CO)₃ → Ru(tmm)(CO)₂* + CO", "vibrations": "calculated", "over_its_transition_state_from_the_bound_molecule": {"log10_prefactor_per_second_at_250_C": 13.7, "arrhenius_activation_energy_eV_at_250_C": {"r²SCAN+rVV10": 1.64, "rev-vdW-DF2": 1.66, "optB88-vdW": 1.57, "HSE06-D3(BJ)": 1.64, "ωB97M-V": 1.49}, "log10_rate_constant_per_second": {"r²SCAN+rVV10": [-5.9, -2.1, 0.4, 2.2], "rev-vdW-DF2": [-6.2, -2.4, 0.2, 2.1], "optB88-vdW": [-5.0, -1.4, 1.0, 2.7], "HSE06-D3(BJ)": [-5.9, -2.1, 0.4, 2.2], "ωB97M-V": [-4.1, -0.7, 1.6, 3.3], "spread": [2.1, 1.7, 1.4, 1.2]}}, "log10_reverse_rate_constant_per_second": {"r²SCAN+rVV10": [7.4, 8.6, 9.4, 10.0], "rev-vdW-DF2": [8.3, 9.3, 10.0, 10.5], "optB88-vdW": [8.5, 9.5, 10.2, 10.7], "HSE06-D3(BJ)": [7.6, 8.8, 9.6, 10.1], "ωB97M-V": [7.6, 8.8, 9.6, 10.1], "spread": [1.1, 0.9, 0.8, 0.7]}, "desorption_of_its_by_product": {"log10_rate_constant_per_second": {"r²SCAN+rVV10": [12.3, "at once", "at once", "at once"], "rev-vdW-DF2": ["at once", "at once", "at once", "at once"], "optB88-vdW": ["at once", "at once", "at once", "at once"], "HSE06-D3(BJ)": ["at once", "at once", "at once", "at once"], "ωB97M-V": ["at once", "at once", "at once", "at once"]}}, "log10_chance_that_a_colliding_molecule_reacts_before_it_leaves": {"r²SCAN+rVV10": [-16.3, -13.9, -12.3, -11.0], "rev-vdW-DF2": [-19.1, -16.2, -14.1, -12.7], "optB88-vdW": [-15.2, -13.1, -11.5, -10.4], "HSE06-D3(BJ)": [-15.6, -13.4, -11.8, -10.6], "ωB97M-V": [-13.8, -11.9, -10.6, -9.6], "spread": [5.3, 4.3, 3.5, 3.1]}, "log10_rate_per_site_per_second_if_it_were_the_only_reaction": {"r²SCAN+rVV10": [-12.1, -9.8, -8.1, -6.9], "rev-vdW-DF2": [-14.9, -12.0, -10.0, -8.6], "optB88-vdW": [-11.0, -8.9, -7.4, -6.3], "HSE06-D3(BJ)": [-11.4, -9.2, -7.6, -6.5], "ωB97M-V": [-9.6, -7.7, -6.4, -5.5], "spread": [5.3, 4.3, 3.6, 3.1]}}, {"equation": "N–H* + Ru(tmm)(CO)₃ → N–Ru(CO)₃(tmm·H)*", "note": "By r²SCAN+rVV10 at 150 °C its product mostly falls back, so its rate rests on the assumed further step, and would be higher if that is quicker.", "vibrations": "calculated and estimated", "over_its_transition_state_from_the_bound_molecule": {"log10_prefactor_per_second_at_250_C": 13.6, "log10_rate_constant_per_second": {"r²SCAN+rVV10": [-4.4, -1.0, 1.4, 3.1], "rev-vdW-DF2": [-4.5, -1.0, 1.3, 3.1], "optB88-vdW": [-4.4, -1.0, 1.4, 3.1], "HSE06-D3(BJ)": [-5.0, -1.5, 1.0, 2.7], "ωB97M-V": [-7.1, -3.2, -0.5, 1.5], "spread": [2.7, 2.2, 1.9, 1.6]}}, "log10_rate_per_site_per_second_if_it_were_the_only_reaction": {"r²SCAN+rVV10": [-12.2, -12.6, -12.8, -12.9], "rev-vdW-DF2": [-14.9, -14.7, -14.6, -14.5], "optB88-vdW": [-11.6, -12.1, -12.4, -12.6], "HSE06-D3(BJ)": [-11.8, -12.2, -12.5, -12.7], "ωB97M-V": [-12.8, -12.4, -12.7, -12.8], "spread": [3.3, 2.6, 2.2, 1.9]}}, {"equation": "O–H* + Ru(tmm)(CO)₃ → O–Ru(CO)₃(tmm·H)*", "vibrations": "calculated and estimated", "over_its_transition_state_from_the_bound_molecule": {"log10_prefactor_per_second_at_250_C": 13.6, "log10_rate_constant_per_second": {"r²SCAN+rVV10": [-16.0, -10.3, -6.5, -3.7], "rev-vdW-DF2": [-15.6, -10.0, -6.2, -3.5], "optB88-vdW": [-14.9, -9.5, -5.8, -3.1], "HSE06-D3(BJ)": [-16.6, -10.8, -6.9, -4.0], "ωB97M-V": [-18.5, -12.4, -8.2, -5.2], "spread": [3.6, 2.9, 2.4, 2.1]}}, "log10_rate_per_site_per_second_if_it_were_the_only_reaction": {"r²SCAN+rVV10": [-22.2, -17.9, -15.0, -12.8], "rev-vdW-DF2": [-24.4, -19.7, -16.5, -14.1], "optB88-vdW": [-21.0, -16.9, -14.1, -12.1], "HSE06-D3(BJ)": [-22.1, -17.9, -14.9, -12.8], "ωB97M-V": [-24.1, -19.4, -16.3, -13.9], "spread": [3.4, 2.8, 2.4, 2.0]}}]}, "notes_on_the_results": {"doubts": ["The search for poses also met a reacted state (Ru(tmm)(CO)₃ → RuC₇H₆O₃(NH₂)*, with what it took from the face in brackets) at about -0.9 eV in r²SCAN+rVV10, below the bound molecule and every product on the surface that is given. No path to it is given, so the molecule may be held more firmly than these values and rates suggest."]}, "run_times": ["placing of the adsorbate's starts, by geometry alone: 3 s on 4 vCPUs (AMD EPYC).", "relaxations with a learned potential, and not DFT, 2 runs (145 atoms): 3 to 49 s each on one shared H100.", "anneals by molecular dynamics, and relaxations with a learned potential, and not DFT, 4 runs (143 to 145 atoms): 42 to 77 s each on one shared H100.", "search for poses with the learned potential PET-MAD-S 1.6.0 and D3 (145 atoms): 1,462 s on 16 vCPUs (AMD EPYC).", "r²SCAN+rVV10 relaxation, with the learned potential PET-MAD choosing the steps, 14 runs (128 to 145 atoms): 60 to 327 s each on 16 vCPUs (AMD EPYC, Intel Xeon).", "r²SCAN+rVV10 single point, with a search for lower electronic states, 26 runs (128 to 145 atoms): 124 to 927 s each on 16 vCPUs (AMD EPYC, Intel Xeon).", "r²SCAN+rVV10 relaxation of a molecule in the DFT code, with the learned potential PET-MAD choosing the steps, 2 runs (2 to 17 atoms): 17 to 42 s each on 8 vCPUs (AMD EPYC).", "r²SCAN+rVV10 single point of a molecule in the DFT code, with a search for lower electronic states, 4 runs (2 to 17 atoms): 19 to 130 s each on 8 vCPUs (AMD EPYC, Intel Xeon).", "search for the step's paths with the learned potential PET-MAD and D3(BJ), 3 runs (145 atoms): 4,964 to 6,956 s each on 16 vCPUs (AMD EPYC, Intel Xeon).", "first guesses at the step's saddles with the learned potential PET-MAD and D3(BJ), 3 runs (145 atoms): 546 to 683 s each on 16 vCPUs (AMD EPYC).", "searches for saddles and their ends with a learned potential, and not DFT, 9 runs (145 atoms): 8 to 786 s each on one shared H100.", "turning groups about their bonds, with no energies, 3 runs: 3 s each on 4 vCPUs (AMD EPYC).", "checks of the proposed structures with the learned potential PET-MAD and D3(BJ), 3 runs (145 atoms): 318 to 1,887 s each on 8 vCPUs (AMD EPYC).", "r²SCAN+rVV10 search for saddles and their ends in the DFT code, with the learned potential PET-MAD choosing the steps, 3 runs (145 atoms): 1,609 to 7,469 s each on 32 vCPUs (AMD EPYC, Intel Xeon).", "r²SCAN+rVV10 search for saddles and their ends in the DFT code, with the learned potential PET-MAD choosing the steps, 4 runs (145 atoms): 1,434 to 4,091 s each on 16 vCPUs (AMD EPYC, Intel Xeon).", "rev-vdW-DF2 single point of a molecule in the DFT code, with a search for lower electronic states, 2 runs (2 to 17 atoms): 26 to 36 s each on 8 vCPUs (AMD EPYC, Intel Xeon).", "optB88-vdW single point of a molecule in the DFT code, with a search for lower electronic states, 2 runs (2 to 17 atoms): 27 to 38 s each on 8 vCPUs (AMD EPYC, Intel Xeon).", "HSE06-D3(BJ) single point of a molecule in the DFT code, with a search for lower electronic states (17 atoms): 16 s on one H200.", "ωB97M-V single point of a molecule in the DFT code, with a search for lower electronic states (17 atoms): 24 s on one H200.", "rev-vdW-DF2 single point, with a search for lower electronic states, 4 runs (128 to 145 atoms): 93 to 205 s each on 16 vCPUs (AMD EPYC, Intel Xeon).", "optB88-vdW single point, with a search for lower electronic states, 4 runs (128 to 145 atoms): 64 to 172 s each on 16 vCPUs (AMD EPYC, Intel Xeon).", "HSE06-D3(BJ) single point, with a search for lower electronic states, 4 runs (128 to 145 atoms): 491 to 1,343 s each on 16 vCPUs (AMD EPYC, Intel Xeon).", "ωB97M-V single point, with a search for lower electronic states, 4 runs (128 to 145 atoms): 1,461 to 4,394 s each on 16 vCPUs (AMD EPYC, Intel Xeon).", "rev-vdW-DF2 single points on 4 structures in the DFT code, with a search for lower electronic states, 3 runs (145 atoms): 314 to 423 s each on 16 vCPUs (AMD EPYC, Intel Xeon).", "optB88-vdW single points on 4 structures in the DFT code, with a search for lower electronic states, 3 runs (145 atoms): 399 to 1,057 s each on 16 vCPUs (AMD EPYC, Intel Xeon).", "HSE06-D3(BJ) single points on 4 structures in the DFT code, with a search for lower electronic states, 3 runs (145 atoms): 2,578 to 8,175 s each on 16 vCPUs (AMD EPYC, Intel Xeon).", "ωB97M-V single points on 4 structures in the DFT code, with a search for lower electronic states, 3 runs (145 atoms): 9,521 to 22,823 s each on 16 vCPUs (AMD EPYC, Intel Xeon).", "r²SCAN+rVV10 single points on 4 structures in the DFT code, with a search for lower electronic states, 3 runs (145 atoms): 2,836 to 3,865 s each on 16 vCPUs (AMD EPYC, Intel Xeon).", "HSE06-D3(BJ) single point of a molecule in the DFT code, with a search for lower electronic states (2 atoms): 22 s on 8 vCPUs (Intel Xeon).", "ωB97M-V single point of a molecule in the DFT code, with a search for lower electronic states (2 atoms): 60 s on 8 vCPUs (Intel Xeon).", "r²SCAN+rVV10 force constants by finite differences in the DFT code, 12 runs (128 to 145 atoms): 140 to 2,358 s each on 16 vCPUs (AMD EPYC, Intel Xeon).", "r²SCAN+rVV10 force constants by finite differences in the DFT code, 2 runs (2 to 17 atoms): 53 to 810 s each on 8 vCPUs (AMD EPYC)."]}